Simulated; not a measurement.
{"formula": "MgAl", "space_group": "Cmcm", "property": "relaxed structure and formation energy", "method": {"name": "r²SCAN", "program": "dft", "known_error": "On alloys and other crystals with few anions or none in our tests, it missed measured formation enthalpies by 0.05 eV per atom and volumes by 1.5% on average. Its competing phases and elements may have used any of our builds. Put on one zero, their energies agreed within 0.13 meV per atom in nine of ten, but about one magnetic run in fifty ended in another state."}, "notes": ["A learned potential took the relaxation's first steps, and DFT finished it. No distortion of lower symmetry was looked for, except any that an order of spins or orbitals brings, so the crystal may be unstable against one.", "The hull is built from a list of measured and predicted phases of these elements, in the same method. Most of those were relaxed by a learned potential and then loosely by DFT, which in a few left the potential's cell as it was.", "The states at the Fermi level are averaged over about 0.1 eV.", "The formation energy is relative to hcp Mg and fcc Al."], "structure": {"cell": {"a": 3.051, "b": 10.993, "c": 4.598}, "sites": [["Mg", "4c", 0, 0.1688, 0.25], ["Al", "4c", 0, 0.4334, 0.25]], "relaxed_in": "r²SCAN", "before_relaxation": {"source": "a calculated one from the Alexandria database", "space_group": "Cmcm", "cell": {"a": 3.01, "b": 11.438, "c": 4.567}, "sites": [["Mg", "4c", 0, 0.1718, 0.25], ["Al", "4c", 0, 0.4327, 0.25]]}}, "values": {"formation_energy_eV_per_atom": 0.023, "energy_above_hull_meV_per_atom": 39, "cohesive_energy_eV_per_atom": 2.63, "band_gap_eV": 0.0, "states_at_fermi_level_per_eV_per_atom": 0.37, "unenhanced_sommerfeld_coefficient_mJ_per_K2_per_mol_of_atoms": 0.87, "density_g_per_cm3": 2.21, "volume_Å3_per_atom": 19.28, "magnetic_order": "none", "dimensions_of_bonding": 3, "is_polar": false, "nearest_neighbours_Å": {"Al–Al": 2.73, "Mg–Al": 2.91}, "neighbours": {"Mg": "7 Al (1 at 2.91, 4 at 2.98 and 2 at 3.00 Å) and 6 Mg (2 at 3.05 and 4 at 3.29 Å)", "Al": "4 Al (2 at 2.73 and 2 at 3.05 Å) and 7 Mg (1 at 2.91, 4 at 2.98 and 2 at 3.00 Å)"}, "lowest_mixture_of_other_formulas": [{"formula": "Mg3Al2", "space_group": "P4_132", "share_of_atoms": 0.625, "formation_energy_eV_per_atom": -0.018, "structure_is_from": "OQMD"}, {"formula": "MgAl2", "space_group": "P6_3/mmc", "share_of_atoms": 0.375, "formation_energy_eV_per_atom": -0.012, "structure_is_from": "the Materials Project"}], "energy_above_that_mixture_meV_per_atom": 39}, "measured": ["Measured on MgAl (phase not stated): band gap 0 eV (metallic, no gap)."], "notes_on_the_results": {"notes": ["Another structure of this formula, one from the Materials Project in space group P4/mmm, lies 15 meV per atom below the crystal. That structure has a formation energy of 0.008 eV per atom and 18.8 Å³ per atom, and is listed with 2 atoms in its primitive cell. On its own mesh of k-points, that structure's gap is zero in r²SCAN.", "No moments survive from a start with parallel spins."]}, "run_times": {"relaxation_and_ground_state": ["The learned potential PET-MAD, first guess at the structure, which DFT may not use (4 atoms): 14 s on 4 vCPUs (AMD EPYC).", "r²SCAN single point, 3 runs (4 atoms): from 5 s (384 k-points, light settings) to 7 s (144 k-points, spin-polarised) on 4 vCPUs (AMD EPYC), summing to 18 s.", "r²SCAN relaxation (4 atoms, 480 k-points, 8 steps): 11 s on 4 vCPUs (AMD EPYC).", "r²SCAN relaxation (4 atoms, 2,688 k-points, 7 steps): 16 s on 16 vCPUs (AMD EPYC).", "r²SCAN single point with band energies (4 atoms, 648 k-points, bands at 462 k-points): 9 s on 4 vCPUs (AMD EPYC).", "Together these used 7.7 vCPU-minutes."]}}